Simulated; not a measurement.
{"formula": "WMo2Cl12", "space_group": "P-31m", "property": "altermagnetism and spin splitting", "method": {"name": "r²SCAN+U+rVV10 (U = 3 eV on W and 2.7 eV on Mo)", "program": "dft", "known_error": "Its classing of a given order agreed with a second analysis for all 137 antiferromagnets in our tests, so it is as sure as the calculated order and structure."}, "notes": ["The values leave out spin–orbit coupling.", "The remaining notes are on the crystal's structure and ground state.", "r²SCAN+U+rVV10 can choose the wrong magnetic order, or give one to a crystal that really has none."], "caution": "The crystal's structure or ground state is in some doubt; see the notes after the results.", "values": {"is_altermagnet": false, "largest_spin_moment_within_a_sphere_μB": 2.12}, "structure": {"cell": {"a": 6.156, "c": 11.384}, "sites": [["W", "1a", 0, 0, 0], ["Mo", "2d", "1/3", "2/3", 0.5], ["Cl", "6k", 0.3048, 0, 0.1162], ["Cl", "6k", 0.343, 0, 0.6247]], "relaxed_in": "r²SCAN+U+rVV10 (U = 3 eV on W and 2.7 eV on Mo)", "starting_structure": "a calculated one, made by putting other elements into a structure from the Materials Project or the Crystallography Open Database and relaxing it with the learned potential PET-OMat"}, "ground_state": {"method": "r²SCAN+U+rVV10", "program": "dft", "energy_above_hull_meV_per_atom": 0, "magnetic_order": "antiferromagnetic"}, "notes_on_the_results": {"notes": ["In the calculated order, spins are opposed in all of the Mo–Mo pairs at 3.55 Å. The real crystal's pattern can be another.", "It isn't an altermagnet, since an inversion takes one spin's atoms to the other's, which makes the two spins' bands the same at every k-point. None of the orders that were searched is one.", "The remaining notes are on the crystal's structure and ground state.", "A U works against bonds between atoms of Mo or W, and favours moments in their place. In this crystal, atoms of Mo or W have moments, and their polyhedra share edges or faces. Not all such neighbours really bond. But if these do, their moments, their couplings and the gap may be false, and a form with shorter bonds may be more stable.", "The gap in r²SCAN+U+rVV10 may be too narrow, but a U on Mo or W can also open a gap in a crystal that is really a metal."]}}